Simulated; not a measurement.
{"formula": "Nb2MoO6", "space_group": "P2/c", "property": "relaxed structure and formation energy", "method": {"name": "r²SCAN+U (U = 2.7 eV on Mo)", "program": "dft", "known_error": "On oxides and halides with a U in our tests, it missed measured formation enthalpies by 0.03 eV per atom and volumes by 1% on average. Its competing phases and elements may have used any of our builds. Put on one zero, their energies agreed within 0.13 meV per atom in nine of ten, but about one magnetic run in fifty ended in another state."}, "notes": ["A learned potential took the relaxation's first steps, and DFT finished it. No distortion of lower symmetry was looked for, except any that an order of spins or orbitals brings, so the crystal may be unstable against one.", "The hull is built from a list of measured and predicted phases of these elements, in the same method. Most of those were relaxed by a learned potential and then loosely by DFT, which in a few left the potential's cell as it was.", "The energies of the metals with a U, and of O₂, F₂ and Cl₂, each have a shift that is fitted to measured formation enthalpies.", "A label such as Nb1 counts that element's sites, in the structure's order.", "The formation energy is relative to bcc Nb, Mo's fitted energy and O₂'s fitted energy.", "Our list of phases has no other structure of this formula, so none was compared.", "Its gap is called direct or indirect in the zone of the magnetic cell, which is twice as large as the crystal's primitive cell and folds its bands.", "The gap in r²SCAN+U may be too narrow, but a U on Mo or W can also open a gap in a crystal that is really a metal.", "r²SCAN+U can choose the wrong magnetic order, or give one to a crystal that really has none."], "caution": "Some of these results are doubtful; see the notes after them.", "structure": {"cell": {"a": 4.603, "b": 9.051, "c": 5.152, "beta": 90.23}, "sites": [["Nb", "2e", 0, 0.0673, 0.25], ["Nb", "2e", 0, 0.4071, 0.25], ["Mo", "2f", 0.5, 0.7454, 0.25], ["O", "4g", 0.229, 0.2511, 0.4075], ["O", "4g", 0.2323, 0.4279, 0.9251], ["O", "4g", 0.2465, 0.0845, 0.9141]], "relaxed_in": "r²SCAN+U (U = 2.7 eV on Mo)", "before_relaxation": {"source": "a calculated one from the Alexandria database", "space_group": "P-31m", "cell": {"a": 5.26, "c": 4.687}, "sites": [["Nb", "2c", "1/3", "2/3", 0], ["Mo", "1b", 0, 0, 0.5], ["O", "6k", 0.3428, 0, 0.2344]]}}, "values": {"formation_energy_eV_per_atom": -2.633, "energy_above_hull_meV_per_atom": 71, "band_gap_eV": 0.46, "gap_is_direct": false, "least_direct_gap_eV": 0.68, "density_g_per_cm3": 5.84, "volume_Å3_per_atom": 11.93, "magnetic_order": "antiferromagnetic", "kind_of_order_is_decided_in_this_method": false, "net_moment_μB_per_formula_unit": 0.0, "dimensions_of_bonding": 3, "is_polar": false, "nearest_neighbours_Å": {"Nb–O": 1.94, "Mo–O": 2.11}, "neighbours": {"Nb1": "6 O (2 at 1.97, 2 at 2.08 and 2 at 2.13 Å) [NbO₆ octahedron, angles 77 to 96°]", "Nb2": "6 O (2 at 1.94, 2 at 2.00 and 2 at 2.04 Å) [NbO₆ octahedron, angles 81 to 97°]", "Mo": "6 O (2 at 2.11, 2 at 2.16 and 2 at 2.19 Å) [MoO₆ octahedron, angles 86 to 93°]", "O1": "2 Nb at 1.94 and 2.13 Å and 1 Mo at 2.16 Å", "O2": "2 Nb at 2.00 and 2.04 Å and 1 Mo at 2.19 Å", "O3": "2 Nb at 1.97 and 2.08 Å and 1 Mo at 2.11 Å"}, "shortest_distances_of_other_pairs_Å": {"Nb–Nb": 2.85, "Nb–Mo": 3.71}, "lowest_mixture_of_other_formulas": [{"formula": "NbMoO4", "space_group": "I4_1md", "share_of_atoms": 0.491, "formation_energy_eV_per_atom": -2.591, "structure_is_from": "our own calculations"}, {"formula": "Nb12O29", "space_group": "C2/m", "share_of_atoms": 0.479, "formation_energy_eV_per_atom": -2.986, "structure_is_from": "the Materials Project"}, {"formula": "Mo", "share_of_atoms": 0.029}], "energy_above_that_mixture_meV_per_atom": 71}, "notes_on_the_results": {"notes": ["The crystal's relaxation began in space group P-31m with 9 atoms in the primitive cell, and didn't keep that symmetry.", "Through its 6 O, each Nb shares edges with 3 Nb, and corners with 6 Mo. Through its 6 O, Mo shares corners with 12 Nb.", "The lowest calculated mixture of competing phases rests on the fitted energy of Mo, with which that metal's compounds are usually off by 0.1 eV for each of its atoms, and seldom by over 0.3. Alloys and other metal-rich compounds of Mo are left out in r²SCAN+U, and one of them might lower the mixture.", "The magnetic order is undecided, since the lowest states are too close to rank with confidence.", "Against the structure on which the magnetic orders were first compared, the lowest one's relaxation strains the crystal by up to 1.0% and shifts atoms by up to 0.14 Å.", "Occupations of the d shells' natural orbitals, out of 1 for each spin, with U = 2.7 eV on Mo: Mo, majority 0.98, 0.97 × 2, 0.31, 0.29 and minority 0.23 × 2, 0.08 × 2, 0.07.", "The electrons with a U may settle in several states, and this is the lowest that a search found in this cell."]}, "run_times": {"relaxation_and_ground_state": ["The learned potential PET-MAD, first guess at the structure, which DFT may not use (9 atoms): 16 s on 4 vCPUs (AMD EPYC).", "r²SCAN+U single point, 36 runs: from 6 s (9 atoms, 96 k-points, spin-polarised) to 98 s (18 atoms, 486 k-points, spin-polarised) on 4 vCPUs, summing to 12 min.", "r²SCAN+U single point, 9 runs (spin-polarised): from 10 s (18 atoms, 126 k-points, light settings) to 2.9 min (36 atoms, 96 k-points, light settings) on 16 vCPUs, summing to 7.1 min.", "r²SCAN+U single point (36 atoms, 84 k-points, spin-polarised, light settings): 4 s on one H100 GPU.", "r²SCAN+U search for the lowest filling of the orbitals, 3 runs (spin-polarised, light settings): from 11 s (9 atoms, 36 k-points) to 68 s (36 atoms, 12 k-points) on 4 vCPUs, summing to 2.3 min.", "r²SCAN+U relaxation, 7 runs (spin-polarised): from 17 s (9 atoms, 360 k-points, 2 steps) to 1.9 min (9 atoms, 392 k-points, 16 steps) on 4 vCPUs, summing to 7.6 min.", "r²SCAN+U relaxation (36 atoms, 96 k-points, spin-polarised, 14 steps): 1.8 min on 16 vCPUs (AMD EPYC).", "r²SCAN+U relaxation (18 atoms, 96 k-points, spin-polarised, 8 steps): 4 s on one H100 GPU.", "r²SCAN+U single point (9 atoms, 252 k-points, light settings): 11 s on 4 vCPUs (Intel Xeon).", "r²SCAN+U single point with band energies, 3 runs (36 atoms, 396 k-points, spin-polarised): from 67 s (bands at 10 k-points) to 1.7 min (bands at 30 k-points) on 16 vCPUs, summing to 4.2 min.", "Together these used 5.0 vCPU-hours and 8 s of an H100."]}}